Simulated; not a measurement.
{"formula": "Mg6PtCu2", "space_group": "Immm", "property": "optical response and colour of a metal", "method": {"name": "r²SCAN", "program": "dft", "known_error": "In our tests on 21 metals, its reflectance near 633 nm missed the measured one by 4 percentage points in the median, but by 19 to 28 in copper, TiN and AuAl₂, and in an earlier test by 38 in VN."}, "notes": ["The spectrum is that of independent particles, without local fields or spin–orbit coupling. The free electrons' damping isn't calculated, but taken as 0.1 eV. The transitions between bands are smeared by 0.1 eV, and their lifetimes, which would smooth peaks and dips, are left out.", "A reflectance is a flat surface's at normal incidence, and the colour is that of its mirror reflection in daylight. They and ε are means over polarisations. The film is free-standing and has that mean ε, and the sunlight is AM1.5G. The sphere is far smaller than the wavelength, and a value for a range is a mean over photon energy.", "r²SCAN puts the filled d bands of Cu too high, so any transitions from them begin too low, in a true metal by some tenths of an eV.", "The lowest plasmon is taken as the first energy at which ε₁ rises through zero with an ε₂ under 2, or under 5 if that zero is sharp. The strongest peak of energy loss can lie far higher. Over 8 eV ε₁ often grazes zero, so the plasmon can be many eV wide, and another zero could have counted. Its energy hasn't been tested against measurement."], "structure": {"cell": {"a": 8.186, "b": 8.561, "c": 9.092}, "sites": [["Mg", "8l", 0, 0.2853, 0.3326], ["Mg", "8m", 0.1901, 0, 0.2495], ["Mg", "8n", 0.1824, 0.2791, 0], ["Pt", "2a", 0, 0, 0], ["Pt", "2c", 0.5, 0.5, 0], ["Cu", "4e", 0.3451, 0, 0], ["Cu", "4j", 0.5, 0, 0.3678]], "relaxed_in": "r²SCAN", "starting_structure": "a calculated one from the Alexandria database"}, "values": {"unscreened_plasma_energy_of_free_electrons_eV": 4.9, "least_unscreened_plasma_energy_over_polarisations_eV": 4.57, "polarisation_of_plasmon_and_onset": "along c", "lowest_plasmon_eV": 10.91, "interband_onset_eV": null, "reflectance_percent": {"450 nm": 72, "550 nm": 78, "633 nm": 80, "650 nm": 80}, "permittivity_at_633_nm": {"ε1": -20, "ε2": 14}, "interband_ε2": {"0.5 eV": 133, "0.75 eV": 95, "1 eV": 54, "1.25 eV": 34, "1.5 eV": 23, "2 eV": 13, "3 eV": 6.7, "5 eV": 3.1}, "plasmonic_quality_−ε1/ε2_at_633_nm": 1.5, "colour_CIELAB": {"L*": 91, "a*": -1, "b*": 4, "C*": 4}, "sunlight_absorbed_by_an_opaque_piece_percent": 21, "daylight_through_a_10_nm_film_percent": 28, "width_of_hyperbolic_range_eV": 0.0, "absorption_of_a_small_sphere_in_water_um2_per_um3": {"400 to 700 nm": 16, "700 to 1350 nm": 2.4}, "mean_interband_ε2_from_800_to_2500_nm": 62}, "ground_state": {"method": "r²SCAN", "program": "dft", "energy_above_hull_meV_per_atom": 57, "magnetic_order": "none"}, "notes_on_the_results": {"notes": ["The free electrons' plasma energy is 4.90 eV (4.6 along a, 4.9 along b and 5.2 along c). The plasmon is given for light polarised along c, where the crystal conducts best. With the transitions between bands, the lowest plasmon lies at 10.91 eV, where that polarisation's ε₁ rises through zero and ε₂, with the free electrons' part, is 0.78.", "For light polarised along c, the ε₂ of the transitions between bands is already over 1 at 0.3 eV, the lowest energy that is looked at, so no onset is given. A clear window, in which it stays under 1 just above the plasmon, is looked for only where the plasmon lies under 5 eV.", "At 633 nm, depending on the polarisation, it reflects 75% along a, 80% along b and 85% along c, a contrast of 10 points.", "The absorption of a small sphere of it in water has no strong, clear peak between 0.5 and 5 eV, but rises to 172 μm² per μm³ by 5 eV. The sphere's plasmon needs ε₁ near −3.5 and a small ε₂."]}, "run_times": {"this_property": ["r²SCAN single point with independent-particle optics (18 atoms, 192 k-points, 48-point k-mesh for the optics, 222 bands, k·p interpolation between the k-points): 24 s on 16 vCPUs (AMD EPYC)."]}}